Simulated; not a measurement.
{"title": "The residual resistivity of Al3Sc (L12) with O between the sites, 12.0 for each 100 of all its sites", "composition, at.%": {"Sc": 22.3, "Al": 67.0, "O": 10.7}, "the perfect crystal": "Al3Sc (L12), Pm-3m (221)", "series": ["The residual resistivity of Al3Sc (L12) with O between the sites", "The residual resistivity of Al3Sc (L12) with defects, about 12 for each 100 of all the crystal's sites", "The residual resistivity of conductors with O between the sites, about 12 for each 100 of all the crystal's sites"], "method": "The Kubo–Greenwood formula, summed by our own script on the levels and velocities of plane-wave PAW DFT in VASP 6.6.1, in r²SCAN, PBEsol and LDA, all on structures that PBEsol relaxed at 520 eV on 2×2×2 k-points. Each method has one self-consistent run on each cell, on 8 other inequivalent k-points, at 400 eV, with a Gaussian smearing of 0.1 eV and the PBE PAW datasets O, Al and Sc_sv. The runs have no spin, and no moments were tried. A periodic cell conducts perfectly by itself, so each one's conductivity, as a mean over directions, was summed with an added scattering rate η of 0.1 to 0.5 eV (a Lorentzian's half width), and fitted to 1/(ρ + aη) + cη. The result is the cells' mean ρ, and the extrapolation is our own. The atoms are at rest, so it leaves out phonons, as well as grain boundaries, surfaces, spin–orbit coupling and localisation beyond the cell.", "structures found by": "Three supercells of different shapes each had 52 Sc and 156 Al sites. In each, 25 O atoms were put at random, but at least 2.45 Å apart, on images of one place. That place is the lowest that the learned potential PET-MAD found for a lone one, by relaxing it from 5 holes and points between neighbours. Each cell was shaken and relaxed on PET-MAD, and PBEsol then relaxed its atoms and its cell. The disorder is frozen in, and wasn't annealed. We didn't calculate whether the crystal would hold so much, or would hold it in this form, so a real film may instead have other defects, clusters or a second phase.", "our tests": "We compared about 680 of our results with about 3 defects for each 100 sites, in PBEsol, with the dilute limit by another method and program, which they needn't match exactly. In hosts with ample carriers, about 530 defects with no spin gave a median of 0.99 times that limit, with four fifths between 0.78 and 1.22 times, and all between 0.3 and 2.5. Another 70 weak scatterers, whose limit is under 5 µΩ·cm, gave 0.8 to 2.3 times, and 34 that were run with spin 0.2 to 1.9. In semimetals and other hosts with few carriers, 46 gave 0.1 to 3.3 times. That leaves out the cases that we call unresolved and ten whose guests lay in another place, and no larger amount was compared. The functionals share these errors, so their spread is no bound on them.", "lab check": "This method narrowly passed its lab check on crystals. r²SCAN (or PBEsol, for three with moments) was off by a factor of 1.32 on average, where our limit for passing is 1.35, against the measured residual resistivities of 21 crystals with 2 to 26% of vacancies or solutes. It gave 0.6 to 1.3 times the measured value, but 3.5 times for one nitride whose perfect crystal is unstable. It put in the right order all ten pairs that differ only in amount, and whose measured values differ by over 20%. None had interstitials or exchanged atoms, and none was of NiAl, TiN, Ru, Mo, Rh or Ir.", "results": {"r²SCAN": {"the residual resistivity, in µΩ·cm": 156, "the same from each cell alone, µΩ·cm": [164, 145, 158], "the same from η of 0.2 to 0.6 eV, µΩ·cm": 157, "the same for the perfect crystal, which should give zero, µΩ·cm": 0.2, "states at the Fermi level, per eV and atom": 0.34, "the perfect crystal's states there": 0.29}, "PBEsol": {"the residual resistivity, in µΩ·cm": 152, "the same from each cell alone, µΩ·cm": [159, 143, 153], "the same from η of 0.2 to 0.6 eV, µΩ·cm": 154, "the same for the perfect crystal, which should give zero, µΩ·cm": 0.3, "states at the Fermi level, per eV and atom": 0.37, "the perfect crystal's states there": 0.31}, "LDA": {"the residual resistivity, in µΩ·cm": 152, "the same from each cell alone, µΩ·cm": [160, 143, 154], "the same from η of 0.2 to 0.6 eV, µΩ·cm": 154, "the same for the perfect crystal, which should give zero, µΩ·cm": 0.3, "states at the Fermi level, per eV and atom": 0.37, "the perfect crystal's states there": 0.31}}, "the methods' range, as % of their mean": 3, "the resistivity over the number of defects for each 100 of all the sites, µΩ·cm": {"r²SCAN": 13, "PBEsol": 13, "LDA": 13}, "each element's rough share of the states at the Fermi level within the atoms' spheres, in r²SCAN, %": {"Sc": 65, "Al": 29, "O": 6}, "the relaxed cells, in PBEsol": {"density, g/cm³": 3.06, "the perfect crystal's density, g/cm³": 3.08, "swelling over the perfect crystal with as many sites, % by volume (unsure by 0.5 points or more)": 7.1, "a guest's mean number of host atoms within 1.25 times its distance from the second nearest": {"Al": 3.0, "Sc": 1.0}, "the largest principal strain of any cell against the perfect crystal, at equal volumes, % (unsure by up to 2 points)": 0.4, "rms move of the atoms from their sites, Å": 0.12, "shortest and typical distance from an atom of the first element to the nearest of the second, Å": {"O–O": [2.51, 2.94], "O–Sc": [2.08, 2.12], "O–Al": [1.8, 1.83], "Sc–Sc": [3.84, 4.03], "Sc–Al": [2.69, 2.85], "Al–Al": [2.71, 2.84]}}, "the first cell": {"vectors, Å": [[-0.003, 8.333, -12.505], [0.001, 12.503, 8.34], [16.719, -0.001, 0.003]], "atoms, Å": [["O", 2.87, 17.9, -5.32], ["O", 7.14, 7.16, 1.06], ["O", 13.76, 9.41, 1.17], ["O", 5.46, 11.37, -1.02], ["O", 2.9, 3.01, -1.21], ["O", 2.91, 13.82, -2.98], ["O", 11.42, 15.37, -7.22], ["O", 1.26, 9.55, 3.06], ["O", 11.36, 19.65, -2.98], ["O", 5.42, 13.7, -7.13], ["O", 9.58, 7.18, -7.06], ["O", 7.17, 13.59, 2.96], ["O", 11.31, 5.3, 3.14], ["O", 1.1, 13.75, -7.23], ["O", 9.64, 11.34, -9.47], ["O", 5.42, 9.54, -5.37], ["O", 11.39, 13.67, 2.99], ["O", 1.35, 7.24, -3.13], ["O", 7.23, 15.5, -2.98], ["O", 5.42, 7.19, -1.11], ["O", 7.09, 7.21, -9.5], ["O", 15.54, 5.37, -1.13], ["O", 7.23, 17.84, -5.3], ["O", 15.46, 7.14, 1.04], ["O", 7.2, 11.51, 1.14], ["Al", 16.68, 10.37, -10.41], ["Al", 2.04, 8.31, -10.39], ["Al", 2.07, 2.0, 0.13], ["Al", 0.08, 6.28, -2.14], ["Al", 2.01, 4.26, -2.23], ["Al", 2.07, 6.15, -4.42], ["Al", 0.07, 6.26, 2.1], ["Al", 2.08, 4.13, 2.1], ["Al", 2.03, 6.22, -0.06], ["Al", 0.01, 10.45, -6.27], ["Al", 2.09, 8.37, -6.3], ["Al", 2.05, 10.44, -8.34], ["Al", 16.71, 10.42, -2.1], ["Al", 2.16, 8.49, -2.05], ["Al", 2.08, 10.45, -4.18], ["Al", 16.66, 10.47, 2.11], ["Al", 2.04, 8.21, 2.06], ["Al", 2.09, 10.44, 0.04], ["Al", 16.69, 10.48, 6.31], ["Al", 2.0, 16.61, -6.31], ["Al", 2.1, 10.5, 4.36], ["Al", 16.51, 14.57, -6.19], ["Al", 2.06, 12.49, -6.22], ["Al", 2.2, 6.26, 4.05], ["Al", 16.67, 14.58, -2.05], ["Al", 2.04, 12.43, -2.03], ["Al", 1.88, 14.61, -4.28], ["Al", 16.7, 14.58, 2.06], ["Al", 2.02, 12.57, 2.15], ["Al", 2.05, 14.6, 0.01], ["Al", 16.67, 2.1, -2.08], ["Al", 2.06, 12.54, 6.32], ["Al", 2.08, 14.61, 4.16], ["Al", 16.66, 18.75, -2.05], ["Al", 2.01, 16.73, -2.06], ["Al", 1.97, 18.83, -4.0], ["Al", 16.71, 6.24, -6.28], ["Al", 2.06, 16.61, 2.03], ["Al", 2.05, 6.25, -8.34], ["Al", 4.15, 10.39, -10.44], ["Al", 6.22, 8.48, -10.5], ["Al", 6.22, 2.09, -0.09], ["Al", 4.12, 6.23, -2.12], ["Al", 6.22, 4.14, -2.14], ["Al", 6.29, 6.27, -4.2], ["Al", 4.21, 6.22, 2.08], ["Al", 6.31, 4.08, 2.08], ["Al", 6.26, 5.99, -0.02], ["Al", 4.07, 10.47, -6.3], ["Al", 6.31, 8.21, -6.29], ["Al", 6.27, 10.4, -8.35], ["Al", 4.17, 10.45, -2.1], ["Al", 6.37, 8.39, -2.13], ["Al", 6.32, 10.45, -4.0], ["Al", 4.1, 10.43, 2.1], ["Al", 6.25, 8.45, 2.07], ["Al", 6.39, 10.25, 0.05], ["Al", 4.26, 10.45, 6.27], ["Al", 6.16, 16.63, -6.25], ["Al", 6.23, 10.44, 4.18], ["Al", 4.04, 14.63, -6.27], ["Al", 6.28, 12.37, -6.16], ["Al", 6.3, 6.32, 4.05], ["Al", 4.26, 14.61, -1.97], ["Al", 6.27, 12.65, -2.1], ["Al", 6.2, 14.59, -4.25], ["Al", 4.1, 14.62, 2.11], ["Al", 6.01, 12.49, 2.12], ["Al", 6.25, 14.58, 0.04], ["Al", 4.22, 2.07, -2.15], ["Al", 6.23, 12.55, 6.25], ["Al", 6.21, 14.61, 4.22], ["Al", 4.06, 18.77, -2.07], ["Al", 6.22, 16.77, -2.05], ["Al", 6.17, 18.74, -4.06], ["Al", 4.19, 6.29, -6.31], ["Al", 6.27, 16.62, 2.11], ["Al", 6.29, 6.12, -8.22], ["Al", 8.29, 10.42, -10.49], ["Al", 10.41, 8.4, -10.34], ["Al", 10.44, 2.05, -0.06], ["Al", 8.41, 6.2, -2.09], ["Al", 10.46, 4.16, -2.14], ["Al", 10.49, 6.25, -4.13], ["Al", 8.4, 6.18, 2.04], ["Al", 10.51, 4.15, 1.9], ["Al", 10.44, 6.17, -0.06], ["Al", 8.45, 10.37, -6.18], ["Al", 10.58, 8.44, -6.15], ["Al", 10.56, 10.38, -8.16], ["Al", 8.49, 10.41, -2.07], ["Al", 10.51, 8.32, -2.14], ["Al", 10.49, 10.41, -4.16], ["Al", 8.44, 10.39, 2.07], ["Al", 10.45, 8.36, 2.13], ["Al", 10.52, 10.44, -0.01], ["Al", 8.49, 10.45, 6.24], ["Al", 10.47, 16.7, -6.25], ["Al", 10.48, 10.4, 4.18], ["Al", 8.3, 14.57, -6.21], ["Al", 10.47, 12.42, -6.23], ["Al", 10.18, 14.58, -8.28], ["Al", 8.56, 14.55, -2.1], ["Al", 10.54, 12.48, -2.16], ["Al", 10.5, 14.53, -4.19], ["Al", 8.5, 14.58, 2.11], ["Al", 10.44, 12.42, 2.02], ["Al", 10.57, 14.6, -0.01], ["Al", 8.32, 2.09, -2.17], ["Al", 10.48, 12.53, 6.26], ["Al", 10.42, 14.63, 4.24], ["Al", 8.41, 18.68, -2.04], ["Al", 10.51, 16.61, -2.06], ["Al", 10.46, 18.74, -4.28], ["Al", 8.28, 6.15, -6.23], ["Al", 10.51, 4.2, -6.23], ["Al", 10.48, 6.21, -8.39], ["Al", 12.57, 10.4, -10.42], ["Al", 14.62, 8.32, -10.4], ["Al", 14.62, 2.09, -0.02], ["Al", 12.49, 6.23, -2.13], ["Al", 14.6, 4.08, -2.12], ["Al", 14.69, 6.25, -4.17], ["Al", 12.56, 6.21, 2.07], ["Al", 14.57, 4.12, 2.03], ["Al", 14.35, 6.21, -0.06], ["Al", 12.62, 10.39, -6.2], ["Al", 14.66, 8.33, -6.25], ["Al", 14.67, 10.37, -8.34], ["Al", 12.57, 10.42, -2.1], ["Al", 14.66, 8.36, -2.09], ["Al", 14.61, 10.41, -4.14], ["Al", 12.49, 10.48, 2.07], ["Al", 14.77, 8.35, 2.26], ["Al", 14.61, 10.46, -0.14], ["Al", 12.54, 10.39, 6.33], ["Al", 14.58, 16.68, -6.18], ["Al", 14.69, 10.49, 4.26], ["Al", 12.71, 14.54, -6.17], ["Al", 14.69, 12.45, -6.22], ["Al", 14.62, 14.58, -8.3], ["Al", 12.55, 14.59, -2.08], ["Al", 14.62, 12.52, -2.09], ["Al", 14.61, 14.57, -4.07], ["Al", 12.66, 14.64, 2.05], ["Al", 14.6, 12.55, 2.05], ["Al", 14.64, 14.59, -0.01], ["Al", 12.53, 2.08, -2.16], ["Al", 14.65, 12.53, 6.28], ["Al", 14.61, 14.6, 4.12], ["Al", 12.67, 18.74, -2.02], ["Al", 14.63, 16.65, -2.04], ["Al", 14.6, 18.76, -4.11], ["Al", 12.61, 6.27, -6.25], ["Al", 14.64, 4.19, -6.27], ["Al", 14.65, 6.26, -8.31], ["Sc", 16.7, 0.03, 0.02], ["Sc", 16.7, 4.07, -4.27], ["Sc", 16.7, 4.07, 0.07], ["Sc", 16.71, 8.34, -8.33], ["Sc", 16.69, 8.4, -4.24], ["Sc", 0.06, 8.43, -0.05], ["Sc", 16.65, 8.43, 4.3], ["Sc", 16.62, 12.45, -8.43], ["Sc", 16.61, 12.46, -4.1], ["Sc", 16.72, 12.48, 0.02], ["Sc", 16.67, 12.6, 4.22], ["Sc", 16.62, 16.64, -4.13], ["Sc", 16.7, 16.66, 0.01], ["Sc", 4.22, 8.33, -12.44], ["Sc", 4.18, 4.23, -4.27], ["Sc", 4.16, 4.11, 0.09], ["Sc", 4.07, 8.35, -8.39], ["Sc", 4.14, 8.34, -4.23], ["Sc", 4.03, 8.32, 0.06], ["Sc", 4.23, 8.36, 4.08], ["Sc", 4.23, 12.42, -8.38], ["Sc", 4.12, 12.56, -4.15], ["Sc", 4.07, 12.55, 0.1], ["Sc", 4.05, 12.47, 4.25], ["Sc", 4.06, 16.69, -4.13], ["Sc", 4.15, 16.68, -0.01], ["Sc", 8.33, 0.14, -0.08], ["Sc", 8.4, 4.22, -4.18], ["Sc", 8.35, 4.07, -0.14], ["Sc", 8.35, 8.36, -8.28], ["Sc", 8.44, 8.31, -4.05], ["Sc", 8.56, 8.33, -0.07], ["Sc", 8.3, 8.39, 4.13], ["Sc", 8.29, 12.44, -8.27], ["Sc", 8.37, 12.42, -4.17], ["Sc", 8.55, 12.58, -0.11], ["Sc", 8.35, 12.42, 4.29], ["Sc", 8.57, 16.66, -4.15], ["Sc", 8.42, 16.51, 0.09], ["Sc", 12.58, 0.07, -0.05], ["Sc", 12.6, 4.25, -4.16], ["Sc", 12.47, 4.07, -0.08], ["Sc", 12.65, 8.39, -8.28], ["Sc", 12.6, 8.31, -4.16], ["Sc", 12.4, 8.29, -0.06], ["Sc", 12.63, 8.42, 4.23], ["Sc", 12.7, 12.39, -8.27], ["Sc", 12.58, 12.49, -4.18], ["Sc", 12.56, 12.55, -0.11], ["Sc", 12.62, 12.42, 4.23], ["Sc", 12.59, 16.62, -4.1], ["Sc", 12.55, 16.71, 0.01]]}, "run_times": ["relaxations with the learned potential PET-MAD, and not DFT, 5 runs (57 to 233 atoms): 30 to 57 s each on 4 vCPUs (AMD EPYC, Intel Xeon).", "PBEsol relaxation, in VASP, 4 runs (208 to 233 atoms): 497 to 4,062 s each on 32 vCPUs (AMD EPYC, Intel Xeon).", "r²SCAN single point with optical matrix elements, in VASP, 6 runs (208 to 233 atoms): 1,599 to 4,538 s each on 32 vCPUs (AMD EPYC, Intel Xeon).", "PBEsol single point with optical matrix elements, in VASP, 6 runs (208 to 233 atoms): 833 to 3,057 s each on 32 vCPUs (AMD EPYC).", "LDA single point with optical matrix elements, in VASP, 6 runs (208 to 233 atoms): 1,334 to 2,622 s each on 32 vCPUs (AMD EPYC)."]}